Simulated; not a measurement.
{"formula": "MgNi3C", "space_group": "Pm-3m", "property": "surface energy and work function", "of": {"face": "(1 0 0)", "terminations": ["MgNi, with Ni2C at 1.89 Å beneath it as cut", "Ni2C, with MgNi at 1.89 Å beneath it as cut"]}, "method": {"name": "r²SCAN on a slab", "program": "dft", "known_error": "In our r²SCAN tests on four faces of Fe and Ni, work functions were 0.25 to 1.0 eV too low, and Fe's mean surface energy matched measurement; other magnets' are untested."}, "notes": ["The slab was started in the crystal's magnetic order, and no other was tried at the face.", "The surface stress is rough: in our test on one face of a metal, it went from 0.8 to 1.9 N/m with the mesh and the thickness.", "The cut breaks 27.9 Mg–Ni (2.68 Å), 27.9 Ni–Ni (2.68 Å) and 7.0 Ni–C (1.89 Å) bonds per nm², for the two new faces together.", "The slab's two sides differ, so its energy and stress are their means, and any pair of numbers is in the order of the terminations.", "The slab is bare and stoichiometric. A learned potential (PET-OMat) chose its cut and starting positions, from which r²SCAN relaxed it, with its middle held. A reconstruction may have been missed, and no other thickness was tried."], "caution": "The crystal's structure or ground state is in some doubt; see the notes after the results.", "structure": {"cell": {"a": 3.784}, "sites": [["Mg", "1a", 0, 0, 0], ["Ni", "3c", 0, 0.5, 0.5], ["C", "1b", 0.5, 0.5, 0.5]], "relaxed_in": "r²SCAN", "starting_structure": "a calculated one from the Materials Project", "slab": {"atoms": 15, "thickness_A": 11.4, "surface_cell": {"a": 3.78, "b": 3.78, "gamma": 90.0}}}, "values": {"mean_surface_energy_J_per_m2": 1.73, "work_function_eV": [4.15, 5.31], "mean_tensile_surface_stress_averaged_over_directions_N_per_m": 3.3, "outer_atoms_move_out_from_slab_middle_A": [{"Mg": 0.17, "Ni": -0.11}, {"Ni": -0.1, "C": 0.06}]}, "ground_state": {"method": "r²SCAN", "program": "dft", "energy_above_hull_meV_per_atom": 53, "magnetic_order": "ferromagnetic", "kind_of_order_is_decided_in_this_method": false}, "notes_on_the_results": {"notes": ["The remaining notes are on the crystal's structure and ground state.", "The magnetic order is undecided, since the lowest states are too close to rank with confidence. DFT often gives a metal weak moments that the real one lacks, so this one's may not be real."]}, "run_times": {"this_property": ["The learned potential PET-OMat, first guess at the structure, which DFT may not use (5 atoms): 8 s on 4 vCPUs (AMD EPYC).", "The learned potential PET-OMat, screening and relaxations of candidate slabs, 3 runs (at most 96 atoms): from 32 s (1 face) to 2.9 min (7 faces) on 16 vCPUs, summing to 4.3 min.", "r²SCAN relaxation in a fixed cell (15 atoms, 100 k-points, spin-polarised, cell with vacuum, 5 steps): 43 s on 4 vCPUs (AMD EPYC 9R45).", "r²SCAN relaxation in a fixed cell, 4 runs (spin-polarised, cell with vacuum): from 47 s (20 atoms, 70 k-points, 6 steps) to 3.5 min (50 atoms, 28 k-points, 8 steps) on 16 vCPUs (AMD EPYC), summing to 8.6 min.", "r²SCAN single point, 5 runs (spin-polarised): from 18 s (5 atoms, 4,050 k-points) to 5.0 min (10 atoms, 1,980 k-points) on 4 vCPUs, summing to 9.3 min.", "r²SCAN single point, 3 runs (spin-polarised, cell with vacuum): from 66 s (20 atoms, 165 k-points) to 3.9 min (50 atoms, 66 k-points) on 16 vCPUs (AMD EPYC), summing to 6.8 min.", "r²SCAN single point (50 atoms, 66 k-points, spin-polarised, cell with vacuum): 10 s on one H100 GPU.", "Together these used 6.0 vCPU-hours and 10 s of an H100.", "These runs were for 5 cuts of its faces together."]}}